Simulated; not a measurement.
{"formula": "AgInS2", "space_group": "I-42d", "property": "elastic stiffness", "method": {"name": "r²SCAN, from the stresses under strains of about 1% with the atoms relaxed, at 0 K", "program": "dft", "known_error": "In our tests of r²SCAN on semiconductors and insulators without moments, the bulk modulus was typically 6% from the measured one (167 crystals), and the shear modulus 4%, mostly too high (57)."}, "notes": ["The constants are the independent ones, in Voigt's notation, with x along a and y in the plane of a and b.", "The first three moduli are a polycrystal's, as Hill's means of Reuss's and Voigt's bounds, and they give the sound speeds and the Debye temperature. The hydrostatic bulk modulus is a single crystal's, in the limit of zero pressure. The minimum conductivity is Cahill's estimate of what vibrations alone would carry in the same solid fully disordered, at high temperature, and isn't the crystal's.", "An elastically stable crystal can still have unstable vibrations.", "The remaining notes are on the crystal's structure and ground state.", "r²SCAN puts Cu's and Ag's filled d levels too high, so such a compound's gap is typically 0.6 to 1.1 eV too narrow, and can close."], "structure": {"cell": {"a": 5.898, "c": 11.327}, "sites": [["Ag", "4a", 0, 0, 0], ["In", "4b", 0, 0, 0.5], ["S", "8d", 0.2619, 0.25, 0.125]], "relaxed_in": "r²SCAN", "starting_structure": "a measured one from the Crystallography Open Database"}, "values": {"bulk_modulus_GPa": 58.9, "shear_modulus_GPa": 14.9, "young_modulus_GPa": 41.2, "poisson_ratio": 0.38, "elastically_stable": true, "elastic_constants_GPa": {"C11": 70.8, "C12": 53.3, "C13": 53.2, "C33": 69.0, "C44": 21.1, "C66": 23.3}, "density_g_per_cm3": 4.83, "hydrostatic_bulk_modulus_GPa": 58.9, "bulk_modulus_bounds_GPa": [58.9, 58.9], "shear_modulus_bounds_GPa": [13.3, 16.5], "universal_anisotropy_index": 1.2, "bulk_over_shear_modulus": 3.95, "young_moduli_along_x_y_z_GPa": [24.7, 24.7, 23.4], "linear_compressibilities_along_x_y_z_per_TPa": [5.44, 5.44, 6.1], "longitudinal_sound_speed_km_per_s": 4.04, "transverse_sound_speed_km_per_s": 1.76, "mean_sound_speed_km_per_s": 1.98, "debye_temperature_K": 203, "minimum_lattice_thermal_conductivity_W_per_m_K": 0.5}, "measured": ["Measured: Debye temperature 201 K (chalcopyrite).", "Measured: bulk modulus 54.1 GPa (chalcopyrite).", "Measured: density 5 g/cm³ (chalcopyrite, X-ray).", "Measured: density 5 g/cm³ (chalcopyrite, low-temperature form)."], "ground_state": {"method": "r²SCAN", "program": "dft", "energy_above_hull_meV_per_atom": 0, "magnetic_order": "none"}, "run_times": {"this_property": ["r²SCAN relaxation in a fixed cell for the elastic constants, 4 runs (8 atoms, 245 k-points): from 29 s (5 steps) to 61 s (6 steps) on 16 vCPUs, summing to 3.1 min.", "r²SCAN relaxation in a fixed cell for the elastic constants (8 atoms, 245 k-points, 2 steps): 36 s on 4 vCPUs (Intel Xeon).", "r²SCAN single point for the elastic constants (8 atoms, 245 k-points): 10 s on 4 vCPUs (AMD EPYC).", "Together these used 53 vCPU-minutes."]}}